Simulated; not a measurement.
{"fragment": "SiH3N(CH3)2", "formula": "SiC2H9N", "face": "tetragonal MoSi₂(112)", "about": "Part of a network of reactions for the thermal atomic layer deposition of MoSi2 on itself. The slab was cut from the crystal at rev-vdW-DF2's lattice (a = 3.215, c = 7.867 Å), and is 8.3 Å thick, with its lowest 57% of atoms held and Si outermost. In rev-vdW-DF2 it had the lowest surface energy of 19 endings of 9 low-index faces that aren't polar, each in its smallest cell, at chemical potentials midway between those of the film's equilibria with its two neighbouring solids. In rev-vdW-DF2's tests of this slab with Cl, CO and an adatom, a finer k-mesh than the energies' moved an energy of adsorption by up to 0.02 eV (1.8%), a wider cell (where the site was the same) by 0.03 eV (2.3%), and more held layers by 0.09 eV (7.4%), where the percentages are of those energies' mean size. Its outer atoms shift off their symmetric places, in patterns that lie within 0.02 eV a cell of one another. The film is taken to be this form of the crystal, though it may grow in another, or be amorphous.", "method": "Plane-wave PAW DFT. rev-vdW-DF2 made the structures and vibrations, from starts that learned potentials proposed, and r²SCAN+rVV10, optB88-vdW and RPBE are single points on those structures. optB88-vdW is close kin to rev-vdW-DF2, so their agreement shows little, and RPBE has no dispersion, so it binds large fragments too weakly. A star marks what is adsorbed. Each fragment is alone in its cell on a clean face, where a film that grows is crowded and rough. Energies are electronic, with no zero-point energy unless they say so. The slab is Mo24Si60, with its lowest 48 atoms held, in a cell of 1.24 nm² by 25 Å, with a dipole correction. Its k-mesh is 2×2 shifted for structures and 3×3 for energies, which are extrapolated from a Gaussian smearing of 0.2 eV. Each energy had a search for lower electronic states. rev-vdW-DF2's also tested for a magnet, and the other methods have spin only where it found one. Free molecules and solids were relaxed in rev-vdW-DF2 too, in cells and meshes of their own, and each method has one cutoff for them and the slab. Atoms count as bonded within 1.22 times the sum of their covalent radii plus 0.1 Å, and hollows of different stacking aren't told apart. Wavenumbers are with the slab held still, so by the reduced mass the stretch of a bond to one of its atoms is too low, by up to about half where that atom is much the lighter.", "search": "The learned potential PET-MAD relaxed 112 starts, which were made by bringing the free molecule down onto the face, so a form that lies behind a barrier isn't among them. It then tried 64 changes to the lowest. Another learned potential relaxed 144 more starts. DFT relaxed 4 of the proposed structures.", "known_errors": ["Against 9 binding energies of H, O and small molecules on Ru, Rh and Ir, derived from measurements, the mean absolute error was 0.33 eV (29% of the mean size) in rev-vdW-DF2, 0.49 (43%) in r²SCAN+rVV10, 0.33 (29%) in optB88-vdW and 0.29 (25%) in RPBE. In rev-vdW-DF2, all of them were too strong. RPBE's error is mostly that of NH₃ and two alkanes, which it binds too weakly or not at all. In rev-vdW-DF2, 7 differences between them of over 0.2 eV (0.61 on average) were 25% off, and 100% had the right sign. So rev-vdW-DF2 missed our pass mark (0.2 eV and 25%, with differences under 50% off and 85% right in sign). Trends between faces are barely tested. No measured case had a halogen, a precursor or a large ligand, or was on Mo or a compound.", "A random 75 early fragments were searched again, about three times as hard and from another seed. In rev-vdW-DF2 that found a state over 0.1 eV lower (3% of a mean formation energy) in 6 of them, by at most 0.8 eV. The larger ones among them had had about 50 to 65 starts on PET-MAD, where later ones have 112."], "adsorption_energy_eV": {"reaction": "SiH3N(CH3)2(g) → SiH3N(CH3)2*", "rev-vdW-DF2": -1.28, "r²SCAN+rVV10": -1.38, "optB88-vdW": -1.3, "RPBE": -0.22, "range": "1.16 eV, 111% of their mean size (0.10 eV without RPBE)", "signs": "agree"}, "formation_energy_eV": {"reaction": "2 CH4(g) + NH3(g) + SiH4(g) → SiH3N(CH3)2* + 3 H2(g)", "rev-vdW-DF2": 0.34, "r²SCAN+rVV10": 0.48, "optB88-vdW": 0.27, "RPBE": 1.91, "range": "1.64 eV, 219% of their mean size (0.21 eV without RPBE)", "signs": "agree"}, "desorption": {"about": "Whole, by detailed balance with an ideal gas, assuming that every collision sticks with no barrier, on 15 sites a nm². It may react sooner. The adsorbate's atoms vibrate harmonically on a rigid slab, with imaginary modes and those under 50 cm⁻¹ raised to that, which understates the entropy of what is loosely bound.", "°C": [200, 300, 400], "rev-vdW-DF2_zero_point_change_on_adsorbing_eV": 0.06, "free_energy_of_adsorption_at_10_Pa_eV": {"rev-vdW-DF2": [0.12, 0.4, 0.67], "r²SCAN+rVV10": [0.02, 0.3, 0.57], "optB88-vdW": [0.1, 0.37, 0.65]}, "log10_rate_constant_per_s": {"rev-vdW-DF2": [5.3, 7.4, 8.9], "r²SCAN+rVV10": [4.2, 6.6, 8.2], "optB88-vdW": [5.0, 7.2, 8.7], "range": [1.1, 0.8, 0.7]}, "unbound_at_this_structure_or_too_weakly_bound_for_a_rate_in": ["RPBE"]}, "in_rev-vdW-DF2": {"bonded": "N to 1 Si", "bonds_to_the_slab_Å": {"N5–Si(s)": [2.02]}, "own_bonds_Å": {"C1–N5": 1.49, "N5–C6": 1.5, "N5–Si10": 1.84, "Si10–H11": 1.5, "Si10–H12": 1.48, "Si10–H13": 1.48}, "bader_charge_e": -0.06, "bader_charges_e": {"C1": 0.26, "N5": -1.51, "C6": 0.25, "Si10": 2.69}, "work_function_eV": {"clean": 4.58, "with_it": 3.59}, "largest_move_of_a_slab_atom_Å": 0.11, "wavenumbers_cm-1": "54 62 78 139 199 226 233 260 267 287 334 418 592 630 667 847 870 887 923 993 1076 1097 1150 1205 1384 1409 1419 1428 1438 1447 2140 2188 2216 2919 2926 2992 3002 3021 3028", "poses_and_their_eV_above_it_on_the_structures_mesh": [["N to 1 Si", 0.0], ["N to 1 Si", 0.04]], "structure_Å": "C1 0.00 0.00 2.61; H2 0.60 -0.87 2.30; H3 -1.02 -0.11 2.21; H4 -0.02 0.05 3.71; N5 0.62 1.24 2.06; C6 2.05 1.32 2.51; H7 2.61 0.48 2.08; H8 2.49 2.26 2.15; H9 2.09 1.29 3.61; Si10 -0.31 2.71 2.65; H11 0.08 2.81 4.09; H12 -1.75 2.38 2.55; H13 0.15 3.90 1.89; Si(s) 0.64 1.26 0.04"}, "run_times": ["a search for a fragment's poses with the learned potential PET-MAD (97 atoms): 1,043 s on 16 vCPUs (AMD EPYC).", "relaxations with a learned potential, and not DFT (97 atoms): 18 s on one shared H100.", "rev-vdW-DF2 relaxation of a slab, 5 runs (84 to 97 atoms): 23 to 235 s each on 16 vCPUs (AMD EPYC, Intel Xeon).", "rev-vdW-DF2 single point on a slab, with a search for lower electronic states, 3 runs (84 to 97 atoms): 16 to 297 s each on 16 vCPUs (AMD EPYC).", "r²SCAN+rVV10 single point on a slab, with a search for lower electronic states, 2 runs (84 to 97 atoms): 92 to 176 s each on 16 vCPUs (AMD EPYC).", "optB88-vdW single point on a slab, with a search for lower electronic states, 2 runs (84 to 97 atoms): 29 to 69 s each on 16 vCPUs (AMD EPYC).", "RPBE single point on a slab, with a search for lower electronic states, 2 runs (84 to 97 atoms): 41 to 49 s each on 16 vCPUs (AMD EPYC).", "rev-vdW-DF2 force constants of an adsorbate by finite differences in the DFT code, 3 runs (97 atoms): 429 to 567 s each on 16 vCPUs (AMD EPYC)."]}